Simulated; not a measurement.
{"formula": "NaCd2AlO4", "space_group": "I-42m", "property": "spin–orbit splittings at the band edges", "method": {"name": "r²SCAN with spin–orbit coupling", "program": "dft", "known_error": "In our tests on 11 semiconductors with no atom heavier than tellurium, r²SCAN's split-off energies were typically 5% under the measured ones (in Carrier and Wei, arXiv:cond-mat/0403409), while its gaps are usually too narrow, and its spin splittings have had only one test against measurement (Sakano et al., arXiv:1205.3005)."}, "notes": ["The bands, and so the gap, were made self-consistent with spin–orbit coupling, with no atom moved.", "Coordinates of k are in the reciprocal axes of the conventional cell.", "The remaining notes are on the crystal's structure and ground state.", "The gap of an oxide of Zn, Cd, In or tetravalent Sn in r²SCAN is often half the real one."], "structure": {"cell": {"a": 5.14, "c": 8.516}, "sites": [["Na", "2a", 0, 0, 0], ["Cd", "4d", 0, 0.5, 0.25], ["Al", "2b", 0, 0, 0.5], ["O", "8i", 0.2054, 0.2054, 0.3879]], "relaxed_in": "r²SCAN", "starting_structure": "a calculated one from the Alexandria database"}, "values": {"r²SCAN_gap_without_the_coupling_eV": 1.76, "r²SCAN_gap_with_the_coupling_eV": 1.76, "valence_top_at": "zone-boundary point k = (0.5, 0.5, 0)", "conduction_bottom_at": "Γ", "valence_spin_splitting_meV": 0, "valence_spin_splitting_coefficient_α_eV_Å": "under 0.05", "conduction_spin_splitting_meV": 0, "conduction_spin_splitting_coefficient_α_eV_Å": "under 0.05"}, "ground_state": {"method": "r²SCAN", "program": "dft", "energy_above_hull_meV_per_atom": 65, "magnetic_order": "none"}, "notes_on_the_results": {"notes": ["Without the coupling, neither edge is a threefold level that lies clear of the other bands, so no split-off energy is given.", "Spins at the valence edge: the band's two branches lie within 1 meV of each other. Near the zone-boundary point k = (0.5, 0.5, 0) they have no splitting that is linear in k, or one with a coefficient under 0.05 eV Å. The fit gives about 0.019, which is too small to be resolved here.", "Spins at the conduction edge: the band's two branches lie within 1 meV of each other. Near Γ they have no splitting that is linear in k, or one with a coefficient under 0.05 eV Å. The fit gives about 0.012, which is too small to be resolved here."]}, "run_times": {"this_property": ["r²SCAN+SOC single point with band energies (8 atoms, 75 k-points, with a search for the band edges over many further k-points): 11 s on 16 vCPUs (Intel Xeon)."]}}